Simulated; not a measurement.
{"property": "core-level binding energies and their shifts (XPS)", "surface": "bare Ru(0001)", "species": "O3 (ozone), after a reaction on the surface. It is split into 3 × O (bonded to the surface's Ru). Within the adsorbate 2 O–O bonds opened.", "structure_from": "r²SCAN+rVV10 in our DFT code relaxed it, after a search with a learned potential. That search was for the whole adsorbate and met this product on the way, so other products may lie lower, and the barrier to it wasn't calculated. In that functional it lies at -10.79 eV from the clean slab and the free adsorbate.", "series": ["Core levels of the products of the adsorption of oxidants on bare Ru(0001), changing the oxidant", "Core levels of the products of the adsorption of O3 on the close-packed faces of bare metals, changing the metal", "Core levels of the products of the adsorption of O3 on the metals, nitrides and oxides that meet in selective deposition, changing the surface", "Core levels of the products of the adsorption of O3 on Ru(0001), changing how the surface is ended"], "slab": "The slab was cut from the bulk crystal, with 4 atomic layers. The lowest 2 are held at the bulk's places. Here its cell has 64 Ru and 3 O in all, on 1.01 nm², which makes 0.99 of the added species per nm².", "definition": "A binding energy is the energy that takes one electron out of that atom's core shell, with the other electrons relaxed and the nuclei held, as in the main line of an X-ray photoelectron spectrum (XPS). It counts from the Fermi level. For a shift from a gas, the clean face's work function is added. A shift is this line less the other, so that a positive one is a higher binding energy. Its initial-state part is the change in the depth of the shell's Kohn–Sham level without a hole, and its final-state part is the rest, which is negative where the hole is better screened. Satellites, multiplets and vibrations are left out.", "method": "Plane-wave PAW DFT in VASP 6.6.1, in r²SCAN, RPBE and PBEsol, all on that one structure, with a cutoff of 450 eV, real-space projectors, Gaussian smearing of 0.15 eV, a shifted 3×3 mesh, and the Coulomb kernel cut off across the vacuum. The PAW files are Ru and O. Each energy is the difference of two self-consistent total energies, with and without the hole (ΔSCF). The hole is spherical and has no spin, and the rest of the core is frozen. The runs have no spin. The electron goes to the Fermi level. Our own classical correction, for a charge and its mirror image with the calculated dipole, takes out the repulsion of the hole's periodic images. Charges are Bader's, from critic2, and count the hole's own. They're only a rough guide to a shift, since a hole makes its atom's basin swell, and the border between two atoms of one element moves easily. So a species' gain of Bader electrons overstates what the hole draws from the slab, most of all where its atom is bonded to the surface. A bond here is a distance within about 0.4 Å of the sum of two covalent radii.", "scale": "The calculation gives only differences, so each functional is made to match one measured line of each element, which no shift depends on: O 1s at 539.9 eV in H2O gas (as given by Ozaki et al., 2016); Ru 3d5/2 at 280 eV from the Fermi level in ruthenium (as given by the X-Ray Data Booklet).", "known_errors": "Our lab check was on faces of metals, clean and with atoms or small molecules. r²SCAN missed 19 measured shifts of the substrate's own top atoms by 0.07 eV on average, or 20% of their mean size (RPBE by 0.06 eV and PBEsol by 0.06 eV), and by 0.1 at most, and had the right sign in 15 of the 15 of 0.2 eV or more. It missed 34 binding energies by 0.20 eV on average, or 0.05% (RPBE by 0.26 eV and PBEsol by 0.27 eV), and by 0.7 at most. In a change of those from one species or surface to another it missed by 0.29 eV, or 23% of the changes' mean size. That met our own marks. On the molecules by which we chose the PAW files, r²SCAN's shifts differed on average from those of all-electron PySCF, whose whole core relaxes, by 0.03 eV for O (2%; 8 molecules; 0.05 eV in the final-state part alone) and 0.34 eV for Ru (5%; 3 molecules; 0.07 eV in the final-state part alone). In tests on Al, Cu or Ru, a line moved by 0.02 eV on average and 0.07 at most with the holes twice as far apart, at the same coverage (6 holes, in PBEsol); by 0.01 eV on average and 0.02 at most with a finer k-mesh (6 holes, in PBEsol); by 0.04 eV on average and 0.14 at most with a cutoff of 600 eV and exact projectors (6 holes, in r²SCAN). At the top of a tall species the holes' distance moved one by 0.11 eV. No thicker slab of a metal was tested. No shift of a surface species from a free molecule was checked against measurements, and such a one also has the error of the face's vacuum level. The lines are for this coverage, and include the field of the species in the other cells. In three PBEsol tests outside metals, a quarter of the coverage moved a line by 0.14 to 0.37 eV, or 14 to 27% of the species' change to the vacuum level. A line also depends on its structure: bonds 0.02 Å shorter moved one molecule's Hf 4f by 0.22 eV.", "substrate": {"about": "Its own lines are of a hole in a supercell of 96 atoms of the bulk crystal, at the slab's calculated lattice. The scales' crystals have lattices of their own, so even a pure metal's line can differ a little from the one that sets its scale.", "binding_energy_eV": {"Ru 3d5/2": {"r²SCAN": 279.99, "RPBE": 280.0, "PBEsol": 279.99}}, "clean_face's_work_function_eV": {"r²SCAN": 5.05, "RPBE": 4.87, "PBEsol": 5.17}, "work_function_with_the_species_in_r²SCAN_eV": 5.3}, "lines": [{"line": "O 1s", "atom": "O1", "which_is": "O, bonded to 3 Ru of the surface", "atoms_like_it_with_itself": 3, "bond_lengths_ang": {"surface Ru": [1.96, 1.98, 2.03]}, "height_over_the_clean_face's_outermost_heavy_atom_ang": 1.2, "binding_energy_eV": {"r²SCAN": 530.14, "RPBE": 530.27, "PBEsol": 530.49}, "shifts": [{"from": "free O3's O bonded to O", "eV": {"r²SCAN": -6.56, "RPBE": -6.44, "PBEsol": -6.11}, "initial-state_part_in_r²SCAN_eV": -1.43, "final-state_part_in_r²SCAN_eV": -5.13}], "in_r²SCAN": {"bader_charge_without_and_with_the_hole_e": [-0.83, -0.64], "species'_gain_of_bader_electrons_with_the_hole": 0.81, "range_of_the_like_atoms'_initial-state_shifts_from_this_one_eV": [-0.09, 0.0], "correction_for_the_hole's_images_already_included_eV": 0.0}}, {"line": "Ru 3d5/2", "atom": "Ru2", "which_is": "surface Ru bonded to 9 Ru, and to 2 O of the species", "atoms_like_it_with_itself": 2, "bond_lengths_ang": {"Ru": "2.62 to 2.85", "species O": [2.01, 2.03]}, "height_over_the_clean_face's_outermost_heavy_atom_ang": 0.1, "binding_energy_eV": {"r²SCAN": 280.26, "RPBE": 280.24, "PBEsol": 280.24}, "shifts": [{"from": "the substrate's own line", "eV": {"r²SCAN": 0.27, "RPBE": 0.24, "PBEsol": 0.25}, "initial-state_part_in_r²SCAN_eV": 0.36, "final-state_part_in_r²SCAN_eV": -0.09}], "in_r²SCAN": {"bader_charge_without_and_with_the_hole_e": [0.43, 0.11], "correction_for_the_hole's_images_already_included_eV": 0.0}}, {"line": "Ru 3d5/2", "atom": "Ru3", "which_is": "surface Ru bonded to 9 Ru, and to O of the species", "atoms_like_it_with_itself": 5, "bond_lengths_ang": {"Ru": "2.57 to 2.85", "species O": [1.98]}, "height_over_the_clean_face's_outermost_heavy_atom_ang": 0.1, "binding_energy_eV": {"r²SCAN": 279.96, "RPBE": 279.95, "PBEsol": 279.96}, "shifts": [{"from": "the substrate's own line", "eV": {"r²SCAN": -0.03, "RPBE": -0.04, "PBEsol": -0.03}, "initial-state_part_in_r²SCAN_eV": 0.05, "final-state_part_in_r²SCAN_eV": -0.08}], "in_r²SCAN": {"bader_charge_without_and_with_the_hole_e": [0.23, -0.07], "range_of_the_like_atoms'_initial-state_shifts_from_this_one_eV": [-0.01, 0.13], "correction_for_the_hole's_images_already_included_eV": 0.0}}], "agreement_of_the_functionals": {"shifts_whose_sign_they_agree_on": 2, "shifts_whose_sign_they_disagree_on": 0, "other_shifts_within_0.1_eV_of_zero_in_one_or_more": 1, "their_mean_span": "0.16 eV, or 7% of the shifts' mean size"}, "clean_face's_top_atoms'_binding_energies_in_r²SCAN_eV": ["Ru bonded to 9 Ru, 0.0 Å deep: 279.65", "Ru bonded to 12 Ru, 2.0 Å deep: 280.16"], "structure": {"about": "In Å, with z along the outward normal. The atoms with lines are numbered, and the rest of the species and the slab's nearest atoms follow.", "cell_ang": [[10.788, 0.0, 0.0], [-5.394, 9.343, 0.0], [0.0, 0.0, 18.0]], "atoms": ["O1 0.00 0.00 0.00", "Ru2 -2.81 -3.15 -1.10", "Ru3 1.36 -0.87 -1.15", "O -2.80 -4.85 0.00", "O -1.34 -2.46 0.08", "Ru -0.01 -3.23 -1.14", "Ru -0.09 1.58 -1.15", "Ru -4.22 -5.57 -1.15", "Ru -1.36 -5.60 -1.15", "Ru -1.48 -0.84 -1.10", "Ru 2.61 -0.08 -3.25", "Ru 1.26 -2.40 -3.23", "Ru 3.96 -0.86 -1.21", "Ru 2.59 -3.17 -1.21", "Ru -4.12 -2.41 -3.25", "Ru -4.13 -0.85 -1.21", "Ru -1.45 -2.40 -3.27", "Ru 2.65 1.46 -1.23", "Ru -5.49 -3.16 -1.23", "Ru -2.79 -4.73 -3.28", "Ru -0.10 -0.07 -3.28", "Ru -2.81 1.49 -1.23"]}, "run_times": ["the ground state of a slab in VASP, in PBEsol and then RPBE and then r²SCAN (67 atoms): 1,962 s on 16 vCPUs (Intel Xeon).", "a core hole of a slab in VASP, in PBEsol and then RPBE and then r²SCAN, 3 runs (67 atoms): 1,022 to 1,766 s each on 16 vCPUs (AMD EPYC, Intel Xeon)."]}